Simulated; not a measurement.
{"formula": "RaLaCrTiO6", "space_group": "F-43m", "property": "magnetic ground state among collinear orders", "method": {"name": "r²SCAN+U (U = 1 eV on Cr and 1.4 eV on Ti)", "program": "dft", "known_error": "On oxides and halides with a U in our tests, it told rightly whether a magnet has a net moment or is an antiferromagnet in 158 of 184, missed measured ordered moments by 0.3 μB on average, and gave an order to 10 of 11 that really have none."}, "notes": ["The moments are spins alone, and a site's is that within a sphere whose radius is about 0.4 of its atom's shortest bond.", "The values with spin–orbit coupling rest on a further run, with no atom moved and the spins started along c. All the others leave it out.", "Nearly all the compounds of Ra from which the hull is built are copies of like elements' compounds, so a missing competing phase is likelier than usual.", "In our tests on oxides, the gap in r²SCAN with a U missed measured ones by 0.5 eV on average, and was about as often too wide as too narrow."], "caution": "Some of these results are doubtful; see the notes after them.", "values": {"magnetic_order": "antiferromagnetic", "kind_of_order_is_decided_in_this_method": true, "net_moment_μB_per_formula_unit": 0.0, "site_moments_μB": {"Cr": [2.39, -2.39]}, "with_spin_orbit": {"sizes_of_spin_moments_μB": {"Cr": 2.38}}, "without_it_on_the_same_k_points": {"sizes_of_spin_moments_μB": {"Cr": 2.39}}, "list_of_orders": [{"order": "the ground state's order (spins opposed in 2/3 of the Cr–Cr pairs at 5.62 Å)", "energy_meV_per_magnetic_atom": -18.4}, {"order": "spins opposed in half of the Cr–Cr pairs at 5.62 Å", "energy_meV_per_magnetic_atom": -15.4}, {"order": "parallel spins", "energy_meV_per_magnetic_atom": 0}, {"order": "no moments", "energy_meV_per_magnetic_atom": 2830}]}, "structure": {"cell": {"a": 7.941}, "sites": [["Ra", "4a", 0, 0, 0], ["La", "4b", 0.5, 0.5, 0.5], ["Cr", "4c", 0.25, 0.25, 0.25], ["Ti", "4d", 0.75, 0.75, 0.75], ["O", "24g", 0.5019, 0.25, 0.25]], "relaxed_in": "r²SCAN+U (U = 1 eV on Cr and 1.4 eV on Ti)", "starting_structure": "a guess, made by putting other elements into another crystal's structure, with its cell estimated from like compounds, by learned potentials and a fit to DFT's volumes"}, "ground_state": {"method": "r²SCAN+U", "program": "dft", "energy_above_hull_meV_per_atom": 64}, "notes_on_the_results": {"notes": ["By their coarse meshes of k-points, the list's energies can be several meV off.", "Spins are opposed in 2/3 of the Cr–Cr pairs at 5.62 Å and in none at 7.94 Å. The spins form alternating (100) layers, 4.0 Å apart.", "This is the lowest state found from four collinear starts. The list's distances and energies, per Cr, are from rougher runs with fewer k-points, on the structure relaxed from parallel spins. With the full k-points, and relaxed only where that promised a gain, this state lies 18.3 meV per Cr below parallel spins. Relaxing this order promised next to no gain, so its structure is the one to which the parallel start relaxed. In the list, the state at +2830 is a metal."]}}